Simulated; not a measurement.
{"formula": "DyCl3", "space_group": "Cmcm", "property": "refractive index and optical absorption", "method": {"name": "r²SCAN+rVV10 by independent particles, moved to HSE06's gap, without excitons, local fields, phonons or spin–orbit coupling", "program": "our DFT code"}, "notes": ["Local fields would lower the index and the absorption most for light polarised perpendicular to its layers. In our tests on four layered semiconductors, that index less the one within the layers was 0.2 to 0.6 too high, so a large birefringence may be half the real one, and a small one many times too small or of the wrong sign. The 4f electrons of Dy are held in the core, so every transition from or to them is missing, and the real crystal can absorb light below these onsets.", "The onsets rest on HSE06's gap, which is too narrow in such halides, and leave out excitons, which lower a real edge and so take back part of that error. In our tests on five, that gap lay from 1.5 eV under the measured edge of absorption to 0.3 above it.", "Coordinates of k are in the reciprocal axes of the conventional cell.", "The remaining notes are on the crystal's structure and ground state.", "Dy is calculated as trivalent, with its 4f electrons held in the core, so their moment and levels are left out. Its PAW file is pslibrary's, regenerated with an added f projector that was set by agreement with VASP.", "The gap in r²SCAN+rVV10 is usually too narrow, but the 4f levels that are left out, above all Pr's and Tb's, can really lie inside a wide gap, and make the real one narrower still."], "values": {"refractive_index_at_long_wavelengths": 1.92, "electronic_permittivity": 3.68, "refractive_index_at_589_nm": 1.95, "refractive_index_at_589_nm_by_polarisation": {"along a": 2.0, "along b": 1.9, "along c": 1.96}, "birefringence_at_long_wavelengths": 0.087, "birefringence_at_589_nm": 0.094, "abbe_number": 38, "onset_of_direct_absorption_at_1_per_μm_eV": 5.52, "onset_above_band_gap_eV": 0.72, "onset_of_direct_absorption_at_10_per_μm_eV": 6.06, "direct_absorption_at_589_nm_per_μm": 0, "efficiency_of_an_ideal_solar_cell_0.5_μm_thick_by_direct_absorption_percent": 0.0}, "structure": {"cell": {"a": 3.781, "b": 11.759, "c": 8.444}, "sites": [["Dy", "4c", 0, 0.2427, 0.25], ["Cl", "4c", 0, 0.5848, 0.25], ["Cl", "8f", 0, 0.1477, 0.5664]], "relaxed_in": "r²SCAN+rVV10", "starting_structure": "a measured one from the Crystallography Open Database"}, "ground_state": {"method": "r²SCAN+rVV10", "program": "our DFT code", "energy_above_hull_meV_per_atom": 0, "magnetic_order_without_4f_moments": "none"}, "notes_on_the_results": {"notes": ["Every transition is moved up by 0.84 eV, which makes the least direct gap 4.96 eV, as in HSE06. The band gap in HSE06 is 4.80 eV, and without phonons nothing is absorbed between the two.", "The transition across r²SCAN+rVV10's least direct gap, at the zone-boundary point k = (0, 1, 0), is forbidden or nearly so: its Kane energy 2|p|²/m is under 0.01 eV. The first transition at that point whose mean Kane energy is 1 eV or more lies 0.86 eV higher.", "Direct absorption that is under 1 per μm, but can still matter in a thick piece, begins at the least direct gap of 4.96 eV.", "Some polarisation reaches 1 per μm at 5.12 eV, and at 5.77 eV all of them do, a spread of 0.65 eV. By axis, it is first reached at 5.77 eV along a, 5.58 eV along b and 5.12 eV along c. In between, the strongest absorption falls back to 1.1 per μm, at 5.40 eV.", "Up to 12 eV, the mean ε₂, smoothed, has peaks of 5.7 at 7.6 eV and 7.1 at 8.7 eV."], "on_the_method": {"known_error": "We have no test with 4f electrons held in the core, and in our tests on 54 other crystals with direct gaps over 1.2 eV, it missed the refractive index measured below the gap by 3% on average."}}, "run_times": {"this_property": ["Our DFT code, HSE06 single point with band energies (8 atoms, 45 k-points, bands at 3 k-points): 35 s on 16 vCPUs (AMD EPYC).", "Our DFT code, r²SCAN+rVV10 single point with independent-particle optics, 2 runs (8 atoms, 96 k-points): 14 s (1 k-point for the optics, 29 empty bands) and 68 s (46 empty bands) on 4 vCPUs (AMD EPYC).", "Together these used 15 vCPU-minutes."]}}